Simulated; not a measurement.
{"formula": "KBaB5O9", "space_group": "P2_1/c", "property": "relaxed structure and ground state", "method": {"name": "BEEF-vdW", "program": "VASP 6.6.1", "in_general": "The crystal is relaxed with density functional theory in VASP, a plane-wave PAW code, using BEEF-vdW, a nonlocal van der Waals functional that was trained on molecules, solids and surfaces, with spin. DFT starts from a learned potential's guess (PET-MAD or PET-OMat) where that lies near the starting structure, and from the starting structure too where the guess goes far. A few collinear magnetic orders are tried wherever a moment survives, and the relaxation keeps the starting symmetry unless such an order lowers it. All this is at 0 K, for perfectly ordered crystals, without zero-point energy, spin–orbit coupling or a Hubbard U. VASP gives the energies, forces and stresses, and our own optimiser moves the atoms and the cell, with the stress corrected for the finite cutoff."}, "structure": {"cell": {"a": 6.767, "b": 14.767, "c": 8.592, "beta": 104.65}, "sites": [["K", "4e", 0.0345, 0.0848, 0.3356], ["Ba", "4e", 0.4097, 0.7314, 0.4458], ["B", "4e", 0.0463, 0.1545, 0.8625], ["B", "4e", 0.0858, 0.2417, 0.6191], ["B", "4e", 0.296, 0.5624, 0.7202], ["B", "4e", 0.3316, 0.1146, 0.7337], ["B", "4e", 0.4235, 0.5473, 0.1839], ["O", "4e", 0.0099, 0.1883, 0.0164], ["O", "4e", 0.0152, 0.7286, 0.7617], ["O", "4e", 0.0914, 0.5755, 0.6882], ["O", "4e", 0.2463, 0.1868, 0.6064], ["O", "4e", 0.2591, 0.1304, 0.8764], ["O", "4e", 0.2852, 0.0251, 0.66], ["O", "4e", 0.3668, 0.634, 0.1588], ["O", "4e", 0.3666, 0.025, 0.2592], ["O", "4e", 0.4371, 0.6313, 0.7215]], "relaxed_in": "BEEF-vdW", "starting_structure": "a measured one from the Crystallography Open Database", "before_relaxation": {"space_group": "P2_1/c", "cell": {"a": 6.668, "b": 14.511, "c": 8.419, "beta": 105.09}, "sites": [["K", "4e", 0.0321, 0.0855, 0.3367], ["Ba", "4e", 0.4094, 0.7298, 0.4426], ["B", "4e", 0.044, 0.1542, 0.8642], ["B", "4e", 0.084, 0.2439, 0.6209], ["B", "4e", 0.295, 0.5611, 0.7278], ["B", "4e", 0.335, 0.1143, 0.7321], ["B", "4e", 0.42, 0.5474, 0.1748], ["O", "4e", 0.0111, 0.1848, 0.0195], ["O", "4e", 0.0153, 0.7304, 0.7581], ["O", "4e", 0.0897, 0.5746, 0.6933], ["O", "4e", 0.2464, 0.1877, 0.6057], ["O", "4e", 0.2609, 0.1304, 0.878], ["O", "4e", 0.2828, 0.0259, 0.6571], ["O", "4e", 0.362, 0.6354, 0.1487], ["O", "4e", 0.3672, 0.0254, 0.271], ["O", "4e", 0.4356, 0.6317, 0.7207]]}}, "values": {"volume_Å3_per_atom": 12.98, "density_g_per_cm3": 2.99, "formation_energy_eV_per_atom": -2.556, "band_gap_eV": 4.96, "least_direct_gap_eV": 4.99, "magnetic_order": "none"}, "measured": ["Measured at an unlisted temperature: a = 6.668 Å, b = 14.511 Å, c = 8.419 Å and β = 105.09° (Mutailipu et al., Inorganic Chemistry, 2016; COD 4348978). The relaxed volume is 5.6% larger. In the measured cell, the relaxed fractional coordinates put every atom within 0.10 Å of its measured place."], "notes_on_the_results": {"notes": ["Relaxed KBaB₅O₉: space group P2_1/c, 64 atoms in the primitive cell, 12.98 Å³ per atom, 2.99 g/cm³", "Neighbours: K has 8 O at 2.65 to 3.11 Å [1 more O at 3.72 Å]. Ba has 8 O at 2.76 to 3.01 Å [distorted BaO₈ hexagonal bipyramid]. B1 and B4 have 4 O at 1.45 to 1.53 Å. B2, B3 and B5 have 3 O at 1.34 to 1.42 Å. O1, O2 and O4 have 2 B at 1.37 to 1.53 Å (121 to 135° apart), 1 Ba at 2.76 to 3.01 Å and 1 K at 2.84 to 3.11 Å. O3 and O8 have 2 B at 1.36 to 1.49 Å (124 to 135° apart) and 1 K at 2.65 to 2.76 Å. O5 has 2 B at 1.45 and 1.46 Å (121° apart) and 1 Ba at 2.80 Å. O6 has 2 B at 1.40 and 1.47 Å (124° apart) and 2 K at 2.71 and 3.01 Å. O7 has 1 B at 1.34 Å, 2 Ba at 2.77 and 2.81 Å and 1 K at 2.82 Å. O9 has 2 B at 1.39 and 1.53 Å (123° apart) and 2 Ba at 2.76 and 2.84 Å. The shortest K–B distance is 3.11 Å, Ba–B 3.28 Å, K–K 3.89 Å and K–Ba 3.99 Å.", "Formation energy: −2.556 eV per atom, from bcc K (space group Im-3m), bcc Ba (space group Im-3m), α-rhombohedral B (space group R-3m) and O₂ molecules.", "Magnetism: no moments survive from a start with parallel spins.", "Band gap (BEEF-vdW): 4.96 eV, indirect, from a point near k = (0.33, 0, 0.17) to Γ. The least direct gap is 4.99 eV, at Γ. Here k is in the reciprocal axes of the conventional cell."]}, "run_times": {"this_calculation": ["The learned potential PET-MAD, first guess at the structure, which DFT may not use (64 atoms): 30 s on 4 vCPUs (AMD EPYC).", "VASP, BEEF-vdW single point, 2 runs (64 atoms): 10 min (8 k-points, spin-polarised, light settings) and 14 min (24 k-points) on 32 vCPUs (AMD EPYC).", "The learned potential PET-OMat, finite-difference Hessian to precondition DFT's relaxation (64 atoms): 29 s on 4 vCPUs (AMD EPYC).", "VASP, BEEF-vdW relaxation (64 atoms, 8 k-points, 5 steps): 26 min on 32 vCPUs (AMD EPYC).", "VASP, BEEF-vdW single point with band energies (64 atoms, 12 k-points, bands at 71 k-points): 41 min on 32 vCPUs (AMD EPYC).", "Together these used 49 vCPU-hours."]}}